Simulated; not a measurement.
{"formula": "Mn6Ge2CN", "space_group": "P-4m2", "property": "relaxed structure and formation energy", "method": {"name": "r²SCAN", "program": "dft", "known_error": "On magnetic metals in our tests, it missed measured formation enthalpies by 0.08 eV per atom and volumes by 2% on average. Its competing phases and elements may have used any of our builds. Put on one zero, their energies agreed within 0.13 meV per atom in nine of ten, but about one magnetic run in fifty ended in another state."}, "notes": ["A learned potential took the relaxation's first steps, and DFT finished it. No distortion of lower symmetry was looked for, except any that an order of spins or orbitals brings, so the crystal may be unstable against one.", "The hull is built from a list of measured and predicted phases of these elements, in the same method. Most of those were relaxed by a learned potential and then loosely by DFT, which in a few left the potential's cell as it was.", "In our tests the cohesive energies of 22 transition metals missed by 0.4 eV per atom on average, and a compound carries its elements' errors in proportion.", "The states at the Fermi level are averaged over about 0.1 eV.", "A label such as Mn1 counts that element's sites, in the structure's order.", "Our list of phases has no other structure of this formula, so none was compared.", "A non-collinear magnetic order, of which none was calculated, may be lower.", "r²SCAN can give a metal moments that are too large, or that the real one lacks, and can choose the wrong order.", "r²SCAN's large moments on Mn made several metals' volumes over 5% too large in our tests."], "caution": "Some of these results are doubtful; see the notes after them.", "values": {"formation_energy_eV_per_atom": -0.26, "energy_above_hull_meV_per_atom": 11, "cohesive_energy_eV_per_atom": 4.21, "band_gap_eV": 0.0, "states_at_fermi_level_per_eV_per_atom": 0.35, "unenhanced_sommerfeld_coefficient_mJ_per_K2_per_mol_of_atoms": 0.83, "density_g_per_cm3": 6.47, "volume_Å3_per_atom": 12.85, "magnetic_order": "antiferromagnetic", "kind_of_order_is_decided_in_this_method": true, "net_moment_μB_per_formula_unit": 0.0, "dimensions_of_bonding": 3, "is_polar": false, "nearest_neighbours_Å": {"Mn–C": 1.96, "Mn–N": 1.97, "Mn–Ge": 2.71}, "neighbours": {"Mn1": "1 C at 1.96 Å, 1 N at 1.97 Å (C–Mn–N 180°), 8 Mn (2 at 2.72, 2 at 2.73 and 4 at 2.92 Å) and 4 Ge at 2.86 Å", "Mn2": "2 C at 2.03 Å (172° apart), 4 Ge (2 at 2.71 and 2 at 2.90 Å) and 8 Mn (2 at 2.72, 4 at 2.87 and 2 at 2.92 Å)", "Mn3": "2 N at 2.03 Å (172° apart), 8 Mn (2 at 2.73, 4 at 2.87 and 2 at 2.92 Å) and 4 Ge (2 at 2.74 and 2 at 2.93 Å)", "Ge": "12 Mn at 2.71 to 2.93 Å [cuboctahedron]", "C": "6 Mn (2 at 1.96 and 4 at 2.03 Å) [CMn₆ octahedron, angles 86 to 94°]", "N": "6 Mn (2 at 1.97 and 4 at 2.03 Å) [NMn₆ octahedron, angles 86 to 94°]"}, "shortest_distances_of_other_pairs_Å": {"Ge–Ge": 3.88}, "lowest_mixture_of_other_formulas": [{"formula": "Mn3GeC", "space_group": "Cmcm", "share_of_atoms": 0.5, "formation_energy_eV_per_atom": -0.142, "structure_is_by_analogy": true}, {"formula": "Mn3GeN", "space_group": "Cmcm", "share_of_atoms": 0.5, "formation_energy_eV_per_atom": -0.401, "structure_is_by_analogy": true}], "energy_above_that_mixture_meV_per_atom": 11}, "structure": {"cell": {"a": 4.042, "c": 7.865}, "sites": [["Mn", "2e", 0, 0, 0.2497], ["Mn", "2g", 0, 0.5, 0.0179], ["Mn", "2g", 0, 0.5, 0.4826], ["Ge", "2f", 0.5, 0.5, 0.2468], ["C", "1a", 0, 0, 0], ["N", "1d", 0, 0, 0.5]], "relaxed_in": "r²SCAN", "before_relaxation": {"source": "a calculated one from the Alexandria database", "space_group": "P4/mmm", "cell": {"a": 3.783, "c": 7.568}, "sites": [["Mn", "2e", 0, 0.5, 0.5], ["Mn", "2f", 0, 0.5, 0], ["Mn", "2g", 0, 0, 0.2519], ["Ge", "2h", 0.5, 0.5, 0.2457], ["C", "1a", 0, 0, 0], ["N", "1b", 0, 0, 0.5]]}}, "notes_on_the_results": {"notes": ["The crystal's relaxation began in space group P4/mmm with 10 atoms in the primitive cell, and didn't keep that symmetry.", "The formation energy is relative to antiferromagnetic δ-Mn (lower in r²SCAN than its usual form), diamond Ge, graphite and N₂ molecules.", "The Mn₃GeC in the mixture lies 27 meV per atom below a measured form, which is in space group I4/mcm (COD 1534293).", "Against the structure on which the magnetic orders were first compared, the lowest one's relaxation strains the crystal by up to 2.8% and shifts atoms by up to 0.14 Å."]}, "run_times": {"relaxation_and_ground_state": ["The learned potential PET-OMat, first guess at the structure, which DFT may not use (10 atoms): 9 s on 4 vCPUs (AMD EPYC).", "r²SCAN single point, 21 runs (10 atoms, spin-polarised): from 10 s (100 k-points) to 33 s (384 k-points, light settings) on 4 vCPUs (AMD EPYC), summing to 7.5 min.", "r²SCAN single point, 13 runs (spin-polarised): from 7 s (20 atoms, 196 k-points, light settings) to 47 s (20 atoms, 350 k-points) on 16 vCPUs (AMD EPYC), summing to 3.5 min.", "r²SCAN relaxation, with its SCF unconverged (10 atoms, 384 k-points, spin-polarised): 57 s on 16 vCPUs (AMD EPYC).", "r²SCAN relaxation (10 atoms, 384 k-points, spin-polarised, 9 steps): 6.8 min on 16 vCPUs (AMD EPYC).", "r²SCAN relaxation, 5 runs (spin-polarised): from 8 s (10 atoms, 294 k-points, 4 steps) to 30 s (20 atoms, 150 k-points, 6 steps) on 16 vCPUs (AMD EPYC), summing to 91 s.", "r²SCAN single point with band energies (10 atoms, 648 k-points, bands at 284 k-points, spin-polarised): 24 s on 16 vCPUs (AMD EPYC).", "Together these used 4.0 vCPU-hours."]}}